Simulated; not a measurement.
{"property": "XPS core-level shifts at a defect", "host": "bulk 2H-MoS₂", "formula": "MoS2", "space_group": "P6_3/mmc", "defect": "Ti on a site of Mo next to an interstitial H", "symbol": "Ti_Mo–H_i(-1)", "charge": -1, "series": ["Core-level shifts of Ti in bulk 2H-MoS₂", "Core-level shifts of the host's atoms around a guest on a site of Mo next to an interstitial H in bulk 2H-MoS₂"], "method": "Every value is calculated by DFT, and not measured, in the plane-wave PAW program VASP 6.6.1. The cell has 120 sites, on the measured lattice (Physical Review B 65, 0921051, 2002), with one mean-value k-point, a cutoff of 320 eV and the PAW files H, Mo_sv, S_GW and Ti_sv. The start is the lowest state of this charge in an earlier search of many sites, shapes and spins, in r²SCAN and HSE06. Its relaxation is in the meta-GGA r²SCAN, as a closed shell. That state's bonds, charges and core levels are used to choose at most three atoms, within 5.5 Å of the defect. On that structure, r²SCAN, the screened hybrid HSE06 and the GGA PBEsol give each one's binding energy as the difference of two total energies (ΔSCF), without and with a whole core hole. Its electron leaves the cell, the valence electrons relax, and the atoms and the other core electrons are held. The hole has no spin, and there is no spin–orbit coupling. Such an energy holds a constant of the PAW file, so only its shift is given, from a reference in the same supercell. Our own code aligns each cell with the perfect one by its far atoms' core levels, and takes out the potential of a charged defect's images, as Kumagai and Oba's point charges (Phys. Rev. B 89, 195205) in the crystal's calculated static permittivity. Bader charges are from critic2, with the smooth valence density summed in the whole density's basins, so they can differ from all-electron ones. The warm-ups start from neutral atoms' density, which in a charged cell draws a harmless warning from VASP's mixer (BRMIX).", "definitions": "A positive shift is to a higher binding energy. It's that between two peaks of one sample, with one Fermi level, in the limit of few defects. A defect that moves the Fermi level also moves all the peaks together, which isn't counted. A charged defect's own potential is counted, with no screening by free carriers or by a nearby defect of the other sign. The initial-state part is from the Kohn–Sham core level in the ground state, and the screening part is the rest, which is negative where the electrons screen the hole better than at the reference. The final state is the one that an SCF with a closed shell reached, and there are no satellites, widths or intensities. Few atoms lie beside a dilute defect, so a shift doesn't show that its peak could be seen. A small v is a vacancy.", "lab_check": "This method missed its lab check, whose mark was a mean miss of 25%. On 36 shifts of a host's atom with one or two known bonds changed, r²SCAN's mean miss was 0.63 eV, or 56% of the measured shifts' mean size (59% in HSE06 and 52% in PBEsol). Of the 34 that were measured at 0.3 eV or more, it gave 33 the right sign and 1 almost no shift, but it gave the smaller shift of Si–H in silicon the wrong sign. All are lines of O, C, Si, Ge or As, so no metal's line was checked, and none was measured at a lone defect in a bulk crystal. They are of the same bond at a surface, at an interface or in a film, where its strain, screening and charge differ. Our shift was too large in 13 of the 14 where our defect was charged (mostly O–H), and too small in 15 of the 22 where it was neutral. On 6 shifts between two forms of a guest, mostly in heavily doped or implanted samples, r²SCAN's mean miss was 2.55 eV (89%), with every sign right. Most of that miss is from two shifts in SiO₂ between forms of opposite charge, which it made about 2.5 times too large.", "known_error": "In our tests in r²SCAN, a cell about twice as large moved 35 shifts at 16 charged defects by a mean 0.02 eV (1.5% of their mean size) and at most 0.08, and 12 shifts at 6 neutral ones by a mean 0.04 eV (6%) and at most 0.15, at a deep defect in silicon. A cutoff of 600 eV with harder PAW files for the light elements moved 20 shifts by a mean 0.01 eV (0.7%). Like atoms' core levels in the perfect cells differ by up to 0.04 eV, and mostly by under 0.01, so a shift of under 0.1 eV means little. Searching 61 defects again, with three times the random moves, found a lower state at 7 of their 183 stable charges (4%).", "notes": ["H has no core level.", "In our tests on a few gas molecules, the frozen core of this PAW file for S made S 2p shifts about 6% larger than all-electron ΔSCF's in PySCF."], "lines": [{"line": "Ti 2p", "atom": "Ti2", "which": "the defect's own Ti", "neighbours_in_r²SCAN": "6 S at 2.39 to 2.42 Å", "Bader_charge_in_r²SCAN_e": 1.58, "against": "the line of Ti_Mo(-2) in the same crystal", "shift_eV": {"r²SCAN": 0.5, "HSE06": 0.5, "PBEsol": 0.49}, "agreement_between_methods": "The three methods agree on the sign. They span 0.01 eV, or 2% of their mean size.", "parts_in_r²SCAN_eV": {"initial_state": 0.52, "screening": -0.02}, "alignment_and_images_included_in_r²SCAN_eV": 0.28, "reference_sites_in_r²SCAN": [{"neighbours": "6 S at 2.40 to 2.41 Å", "Bader_charge_e": 1.59}]}, {"line": "S 2p", "atom": "S3", "which": "an S that is bonded to H, and is on or near a site of its own, 1.4 Å from the nearest part of the defect", "neighbours_in_r²SCAN": "1 H at 1.36 Å, 2 Mo at 2.38 Å and 1 Ti at 2.39 Å", "Bader_charge_in_r²SCAN_e": -0.51, "against": "the line of S in the perfect crystal", "shift_eV": {"r²SCAN": 0.96, "HSE06": 0.97, "PBEsol": 0.85}, "agreement_between_methods": "The three methods agree on the sign. They span 0.12 eV, or 13% of their mean size.", "parts_in_r²SCAN_eV": {"initial_state": 0.61, "screening": 0.35}, "alignment_and_images_included_in_r²SCAN_eV": -0.27, "reference_sites_in_r²SCAN": [{"neighbours": "3 Mo at 2.40 Å", "Bader_charge_e": -0.62}]}, {"line": "S 2p", "atom": "S5", "which": "of the S at and around the defect, the one with the largest initial-state shift, which is on or near a site of its own, 2.4 Å from the nearest part of the defect", "neighbours_in_r²SCAN": "1 Ti at 2.39 Å and 2 Mo at 2.41 Å", "Bader_charge_in_r²SCAN_e": -0.72, "against": "the line of S in the perfect crystal", "shift_eV": {"r²SCAN": -0.94, "HSE06": -0.97, "PBEsol": -0.9}, "agreement_between_methods": "The three methods agree on the sign. They span 0.07 eV, or 7% of their mean size.", "parts_in_r²SCAN_eV": {"initial_state": -0.96, "screening": 0.02}, "alignment_and_images_included_in_r²SCAN_eV": -0.27, "reference_sites_in_r²SCAN": [{"neighbours": "3 Mo at 2.40 Å", "Bader_charge_e": -0.62}]}], "structure_in_r²SCAN": {"shape": "One H lies between the sites, with 1 S at 1.36 Å. One Ti lies on a 6-fold site of Mo, with 6 S at 2.39 to 2.42 Å. Those two atoms are 3.52 Å apart.", "largest_force_eV_per_Å": 0.03, "triplet_above_the_closed_shell_at_this_structure_and_k_point_eV": 1.14, "nearest_and_most_shifted_atoms": {"columns": "atom, x, y and z (Å from the defect's middle), Bader charge (e), and initial-state shift (eV; Mo 3d, S 2p and Ti 2p) from its own site in the perfect crystal, or for one of the defect's own atoms from its reference", "rows": ["H1 -0.001 1.086 1.388 +0.12 –", "Ti2 0.002 -1.086 -1.387 +1.58 +0.52", "S3 0.003 0.816 0.057 -0.51 +0.61", "S4 -1.599 -1.941 -2.936 -0.73 -0.96", "S5 1.605 -1.939 -2.935 -0.72 -0.96", "S6 -1.600 -1.944 0.176 -0.74 -0.94", "S7 1.606 -1.942 0.176 -0.74 -0.94", "S8 0.004 0.820 -2.883 -0.73 -0.86", "S9 -1.579 1.726 3.249 -0.66 -0.05", "S10 1.596 1.727 3.249 -0.66 -0.05", "S11 0.009 -1.022 3.243 -0.64 -0.10", "Mo12 -1.599 -3.774 -1.377 +1.22 -0.61", "Mo13 1.605 -3.773 -1.377 +1.22 -0.62", "Mo14 -3.187 -1.010 -1.376 +1.22 -0.59", "Mo15 3.193 -1.009 -1.376 +1.23 -0.59", "S16 -1.588 3.591 0.184 -0.65 -0.31"]}, "references": {"Ti_Mo(-2)": "One Ti lies on a 6-fold site of Mo, with 6 S at 2.40 to 2.41 Å."}, "primitive_cell_Å": ["3.1690 0.0000 0.0000", "-1.5845 2.7444 0.0000", "0.0000 0.0000 12.3240"], "supercell_matrix": [[4, 0, 0], [0, -1, -1], [3, 5, 0]], "nearest_image_Å": 12.7}, "run_times": ["r²SCAN relaxation in VASP, with core levels and a triplet's single point, 2 runs (120 to 121 atoms): 471 to 576 s each on 16 vCPUs (AMD EPYC).", "r²SCAN relaxation of the perfect cell in VASP, with core levels (120 atoms): 196 s on 16 vCPUs (AMD EPYC).", "r²SCAN single point in VASP, and its Bader charges in critic2, 3 runs (120 to 121 atoms): 137 to 314 s each on 16 vCPUs (AMD EPYC).", "r²SCAN single points without a core hole and with each, in VASP, from a semilocal warm-up, 3 runs (120 to 121 atoms): 369 to 750 s each on 16 vCPUs (AMD EPYC, Intel Xeon).", "HSE06 single point without a core hole, in VASP, from a semilocal warm-up, 3 runs (120 to 121 atoms): 832 to 1,398 s each on 16 vCPUs (AMD EPYC).", "HSE06 single point with a core hole, in VASP, from a semilocal warm-up, 5 runs (120 to 121 atoms): 952 to 8,080 s each on 16 vCPUs (AMD EPYC).", "PBEsol single points without a core hole and with each, in VASP, from a semilocal warm-up, 3 runs (120 to 121 atoms): 154 to 531 s each on 16 vCPUs (AMD EPYC).", "PBEsol single point without a core hole, in VASP, from a semilocal warm-up (120 atoms): 152 s on 16 vCPUs (AMD EPYC)."]}